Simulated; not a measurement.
{"material": "amorphous Hf₅₃Si₂₄Al₂₃ oxide", "family": "amorphous high-κ oxides", "design": {"base": "Hf", "second": "Al", "second_percent": 23, "third": "Si", "third_percent": 24, "fourth": null, "fourth_percent": 0, "nitrogen": 0}, "nominal_atomic_percent": {"Al": 7.97, "Hf": 18.37, "O": 65.34, "Si": 8.32}, "method": "One cell of this glass, which learned potentials quenched from the melt and DFT then relaxed. One cell's values scatter about the glass's. Springs kept the hot anions from pairing. So fast a quench leaves more disorder than a real glass has, and the composition may really crystallise or unmix. VASP then calculated the cells in r²SCAN+rVV10 at one k-point, without spin. A learned potential proposes how the ions follow a strain or a field, and directions in which it slides are pinned. That can leave one cell's modulus a fifth too high. The moduli are Voigt's averages, an upper bound. Neighbours are counted within 1.32 times the cation's usual distance to its three nearest anions, and their means are over the cations. The mean bond length averages each kind of bond's median. The formation energy is from the elements' crystals and molecules, with no correction. The electrons' responses are plain r²SCAN's. The spectrum is of independent electrons on a finer mesh, with the empty bands raised by HSE06's shift. Tauc's line is fitted where α is 30,000 to 200,000 per cm, and no gap is given where it ends well below the cells' lowest transitions. The index is at 633 nm, from ε∞ in a finite field, with that spectrum's dispersion.", "check_against_measurements": {"summary": "Against measurements on dense films and bulk glasses of oxides and oxynitrides, this method's mean error, and its root-mean-square error in a change, were: density 1% low and 5% (45 cases); Young's modulus 18% low and 21% (29 cases); index 1% high and 3% (34 cases); dielectric constant κ 3% low and 37% (76 cases); Tauc gap 13% low and 23% (31 cases, and 1 with no value). Over amorphous materials of all sorts, they were 1% high and 2% for 50 bond lengths, and 1% high and 13% for 53 coordination numbers. No formation energy or thermal conductivity was compared.", "properties": {"density": {"bar": "met", "least_change_taken_as_resolved": "12%"}, "Young's modulus": {"bar": "missed, with an error in a change of 21% (23% among films), against a bar of 11% and 64% for predicting no change", "least_change_taken_as_resolved": "26%"}, "refractive index": {"bar": "missed, with an error in a change of 4.1% among films, against a bar of 3.5% and 19% for predicting no change", "least_change_taken_as_resolved": "7%"}, "dielectric constant κ": {"bar": "missed, with an error in a change of 37% (45% among films), against a bar of 15% and 90% for predicting no change", "least_change_taken_as_resolved": "57%"}, "Tauc gap": {"bar": "missed, with an error in a change of 23%, against a bar of 9% and 39% for predicting no change", "least_change_taken_as_resolved": "26%"}, "mean bond length": {"bar": "missed, with an error in a change of 2.7% among films, against a bar of 2% and 22% for predicting no change", "least_change_taken_as_resolved": "4%"}, "mean coordination number": {"bar": "missed, with an error in a change of 13% (15% among films), against a bar of 10% and 69% for predicting no change", "least_change_taken_as_resolved": "17%"}}}, "atoms_in_the_cell": {"Al": 8, "Hf": 18, "O": 64, "Si": 8}, "density_g_per_cm3": 6.573, "youngs_modulus_gpa": 110.825, "mean_coordination": 5.441, "mean_bond_length_angstrom": 1.978, "formation_energy_ev_per_atom": -3.38, "static_dielectric_constant": 14.913, "refractive_index": 1.88, "tauc_gap_ev": 5.866, "bulk_modulus_gpa": 105.623, "shear_modulus_gpa": 41.817, "electronic_dielectric_constant": 3.453, "hse06_gap_between_levels_at_gamma_ev": 5.481, "failures": [], "structure_from_the_learned_potential": {"cubic_cell_side_angstrom": 10.606, "positions_angstrom": {"Al": [[5.307, 0.196, 0.579], [3.121, 9.015, 3.15], [7.55, 10.445, 1.952], [4.602, 3.673, 5.221], [7.671, 10.522, 9.319], [3.002, 0.46, 5.497], [10.603, 0.346, 3.926], [2.731, 2.623, 7.619]], "Hf": [[9.7, 8.033, 3.441], [2.085, 6.426, 8.551], [9.732, 7.909, 9.348], [0.857, 5.411, 1.009], [3.81, 9.858, 8.132], [6.184, 3.54, 1.502], [0.929, 8.608, 6.072], [3.498, 8.137, 0.287], [0.566, 4.516, 6.673], [6.106, 7.661, 2.15], [6.355, 7.241, 8.913], [8.56, 4.493, 9.384], [1.759, 2.954, 4.107], [9.518, 2.573, 1.424], [7.936, 2.526, 4.516], [1.756, 6.117, 4.216], [4.992, 1.292, 3.366], [7.231, 6.063, 5.113]], "O": [[0.112, 9.816, 2.526], [7.027, 0.996, 3.306], [6.543, 4.874, 8.533], [5.598, 5.035, 6.012], [7.124, 7.257, 6.881], [7.96, 8.69, 2.235], [5.92, 6.655, 3.807], [0.249, 6.164, 9.751], [6.881, 5.623, 1.508], [3.14, 2.577, 2.539], [9.261, 0.47, 8.839], [10.13, 9.538, 4.81], [10.359, 3.008, 10.171], [8.62, 6.179, 3.358], [0.986, 1.043, 0.703], [0.477, 6.78, 2.408], [2.107, 8.143, 4.244], [8.12, 3.647, 2.631], [6.548, 0.721, 8.202], [5.702, 3.326, 3.6], [1.891, 4.415, 8.217], [8.526, 1.112, 6.381], [4.369, 6.114, 8.279], [9.023, 0.748, 1.583], [1.593, 0.864, 4.385], [1.825, 6.293, 6.416], [0.526, 4.533, 4.637], [2.136, 3.59, 0.305], [6.63, 9.929, 5.966], [2.75, 8.352, 8.973], [9.744, 1.862, 3.949], [4.05, 7.803, 2.282], [7.798, 8.757, 9.385], [0.42, 7.783, 7.864], [3.549, 1.021, 7.14], [6.264, 1.956, 5.717], [1.514, 2.797, 6.269], [9.506, 4.278, 7.709], [7.67, 3.186, 0.14], [8.114, 4.298, 5.259], [5.63, 9.857, 2.062], [2.343, 9.464, 1.509], [2.777, 9.424, 6.37], [4.271, 3.531, 7.292], [0.492, 3.449, 2.264], [5.387, 8.761, 8.094], [3.907, 10.308, 4.052], [5.178, 1.765, 1.35], [0.131, 9.075, 0.013], [2.523, 6.421, 0.05], [2.444, 5.124, 2.36], [3.769, 2.082, 4.882], [6.989, 0.23, 0.239], [5.456, 7.553, 0.129], [4.533, 4.381, 0.94], [4.101, 10.153, 10.171], [8.884, 9.218, 7.116], [2.028, 1.802, 9.011], [8.047, 8.029, 4.816], [3.111, 4.517, 4.694], [10.567, 7.066, 4.995], [0.485, 10.547, 6.911], [8.267, 6.442, 9.477], [9.379, 5.055, 0.93]], "Si": [[7.639, 8.681, 6.217], [5.165, 4.854, 7.617], [9.582, 0.148, 7.301], [6.868, 0.799, 6.646], [1.248, 2.322, 10.267], [8.327, 5.237, 2.135], [3.157, 3.872, 1.575], [0.83, 10.047, 1.088]]}}, "structure_relaxed_by_dft": {"cubic_cell_side_angstrom": 10.572, "positions_angstrom": {"Al": [[5.266, 0.193, 0.56], [3.099, 8.993, 3.138], [7.514, 10.4, 1.94], [4.62, 3.641, 5.216], [7.654, 10.493, 9.295], [2.986, 0.458, 5.477], [10.557, 0.342, 3.911], [2.702, 2.623, 7.593]], "Hf": [[9.662, 8.002, 3.446], [2.098, 6.381, 8.512], [9.689, 7.866, 9.311], [0.851, 5.381, 1.016], [3.802, 9.815, 8.093], [6.182, 3.527, 1.475], [0.916, 8.581, 6.063], [3.464, 8.116, 0.284], [0.557, 4.51, 6.617], [6.058, 7.618, 2.152], [6.337, 7.188, 8.904], [8.671, 4.497, 9.418], [1.784, 2.955, 4.075], [9.487, 2.533, 1.463], [7.89, 2.524, 4.498], [1.784, 6.107, 4.195], [4.952, 1.279, 3.315], [7.212, 6.048, 5.125]], "O": [[0.1, 9.766, 2.526], [7.005, 1.001, 3.271], [6.511, 4.887, 8.545], [5.6, 5.005, 6.014], [7.116, 7.239, 6.886], [7.908, 8.648, 2.233], [5.896, 6.613, 3.814], [0.189, 6.065, 9.704], [6.856, 5.621, 1.517], [3.17, 2.563, 2.511], [9.231, 0.511, 8.814], [10.078, 9.517, 4.81], [10.336, 3.04, 10.162], [8.6, 6.154, 3.387], [0.969, 1.049, 0.717], [0.478, 6.759, 2.404], [2.065, 8.139, 4.224], [8.088, 3.637, 2.63], [6.523, 0.735, 8.19], [5.709, 3.301, 3.584], [1.875, 4.372, 8.171], [8.501, 1.13, 6.345], [4.323, 6.084, 8.255], [8.993, 0.698, 1.517], [1.577, 0.869, 4.359], [1.84, 6.266, 6.381], [0.547, 4.537, 4.585], [2.154, 3.577, 0.287], [6.605, 9.924, 5.948], [2.749, 8.303, 8.926], [9.688, 1.853, 3.836], [4.011, 7.76, 2.287], [7.784, 8.732, 9.353], [0.428, 7.73, 7.849], [3.534, 1.02, 7.112], [6.232, 1.993, 5.714], [1.5, 2.784, 6.222], [9.478, 4.281, 7.672], [7.696, 3.181, 0.148], [8.116, 4.285, 5.246], [5.566, 9.842, 2.063], [2.328, 9.448, 1.509], [2.768, 9.382, 6.339], [4.259, 3.502, 7.278], [0.522, 3.448, 2.24], [5.383, 8.726, 8.076], [3.885, 10.271, 4.044], [5.172, 1.773, 1.3], [0.145, 9.035, 10.568], [2.475, 6.403, 0.045], [2.462, 5.106, 2.351], [3.759, 2.069, 4.854], [6.945, 0.195, 0.239], [5.419, 7.534, 0.139], [4.545, 4.391, 0.908], [4.052, 10.117, 10.132], [8.864, 9.209, 7.102], [2.007, 1.776, 8.976], [8.008, 8.02, 4.807], [3.132, 4.503, 4.678], [10.523, 7.037, 5.004], [0.501, 10.528, 6.899], [8.232, 6.422, 9.483], [9.353, 5.056, 0.965]], "Si": [[7.606, 8.668, 6.212], [5.153, 4.823, 7.616], [9.562, 0.175, 7.28], [6.835, 0.828, 6.635], [1.245, 2.32, 10.235], [8.294, 5.23, 2.157], [3.178, 3.867, 1.549], [0.809, 10.015, 1.087]]}}, "run_times": ["melt and quench on the learned potential PET-MAD-S 1.6 (with VASP's single points, to correct its pressure), 6 runs (98 to 104 atoms): 7,144 to 7,843 s each on 4 vCPUs (AMD EPYC).", "r²SCAN+rVV10 relaxation in VASP, 6 runs (98 to 104 atoms): 262 to 444 s each on 16 vCPUs (AMD EPYC, Intel Xeon).", "r²SCAN response to a field in VASP, 4 runs (98 to 104 atoms): 862 to 2,212 s each on 16 vCPUs (AMD EPYC).", "r²SCAN+rVV10 force constants in VASP, 4 runs (98 to 104 atoms): 437 to 877 s each on 16 vCPUs (AMD EPYC).", "r²SCAN+rVV10 elastic constants in VASP, 6 runs (98 to 104 atoms): 716 to 1,465 s each on 16 vCPUs (AMD EPYC, Intel Xeon).", "HSE06 levels in VASP, 4 runs (98 to 104 atoms): 113 to 234 s each on 16 vCPUs (AMD EPYC, Intel Xeon).", "r²SCAN optical spectrum in VASP, 4 runs (98 to 104 atoms): 467 to 916 s each on 16 vCPUs (AMD EPYC)."]}